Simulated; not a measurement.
{"formula": "K2ThBr2Cl4", "space_group": "I4/mmm", "property": "relaxed structure and formation energy", "method": {"name": "r²SCAN+rVV10", "program": "our DFT code"}, "notes": ["A learned potential took the relaxation's first steps, and DFT finished it. No distortion of lower symmetry was looked for, except any that an order of spins or orbitals brings, so the crystal may be unstable against one.", "The values with spin–orbit coupling rest on a further run, with no atom moved. All the others leave it out. In our tests on ThN and ThTe, the coupling raised the formation energy by 0.01 eV per atom in our DFT code, but by 0.06 and 0.03 in VASP.", "The hull is built from a list of measured and predicted phases of these elements, in the same method. Most of those were relaxed by a learned potential and then loosely by DFT, which in a few left the potential's cell as it was.", "In our tests the cohesive energies of Th to Cm missed by up to 1 eV per atom.", "The formation energy is relative to bcc K, fcc Th, solid Br₂ and Cl₂ molecules.", "Our list of phases has no other structure of this formula, so none was compared.", "Thorium has no stable isotope, so this crystal is radioactive.", "The gap of a halide in r²SCAN+rVV10 is typically 25 to 35% too narrow, by our tests.", "With spin–orbit coupling a gap in r²SCAN+rVV10 is usually too narrow, so it needn't be nearer the real one than the gap without."], "values": {"formation_energy_eV_per_atom": -2.259, "energy_above_hull_meV_per_atom": 82, "cohesive_energy_eV_per_atom": 4.08, "band_gap_eV": 4.85, "gap_is_direct": true, "least_direct_gap_eV": 4.85, "density_g_per_cm3": 3.47, "volume_Å3_per_atom": 32.5, "magnetic_order": "none", "formation_energy_with_spin_orbit_eV_per_atom": -2.259, "band_gap_with_spin_orbit_eV": 4.75, "least_direct_gap_with_spin_orbit_eV": 4.75, "dimensions_of_bonding": 3, "is_polar": false, "nearest_neighbours_Å": {"Th–Cl": 2.66, "Th–Br": 2.84, "K–Br": 3.66}, "neighbours": {"K": "4 Br at 3.66 Å and 8 Cl at 3.76 Å [KBr₄Cl₈ cuboctahedron]", "Th": "4 Cl at 2.66 Å and 2 Br at 2.84 Å [ThCl₄Br₂ octahedron]", "Br": "1 Th at 2.84 Å and 4 K at 3.66 Å", "Cl": "1 Th at 2.66 Å and 4 K at 3.76 Å"}, "lowest_mixture_of_other_formulas": [{"formula": "K2ThCl6", "space_group": "P3", "share_of_atoms": 0.667, "formation_energy_eV_per_atom": -2.512, "structure_is_from": "our own calculations"}, {"formula": "K2ThBr6", "space_group": "P2_1/c", "share_of_atoms": 0.333, "formation_energy_eV_per_atom": -1.998, "structure_is_from": "Alexandria"}], "energy_above_that_mixture_meV_per_atom": 82}, "structure": {"cell": {"a": 7.312, "c": 10.942}, "sites": [["K", "4d", 0, 0.5, 0.25], ["Th", "2a", 0, 0, 0], ["Br", "4e", 0, 0, 0.26], ["Cl", "8h", 0.2568, 0.2568, 0]], "relaxed_in": "r²SCAN+rVV10", "before_relaxation": {"source": "a calculated one from the Alexandria database", "space_group": "I4/mmm", "cell": {"a": 7.574, "c": 11.22}, "sites": [["K", "4d", 0, 0.5, 0.25], ["Th", "2a", 0, 0, 0], ["Br", "4e", 0, 0, 0.2554], ["Cl", "8h", 0.2492, 0.2492, 0]]}}, "notes_on_the_results": {"notes": ["No moments survive from a start with parallel spins.", "The band gap is direct, at Γ."], "on_the_method": {"known_error": "On compounds with a large volume per atom in our tests, it missed measured formation enthalpies by 0.06 eV per atom and volumes by 1.7% on average. Its competing phases and elements may have used any of our builds. Put on one zero, their energies agreed within 0.13 meV per atom in nine of ten, but about one magnetic run in fifty ended in another state."}}, "run_times": {"relaxation_and_ground_state": ["The learned potential PET-MAD, first guess at the structure, which DFT may not use (9 atoms): 17 s on 4 vCPUs (AMD EPYC).", "Our DFT code, r²SCAN+rVV10 single point, 3 runs (9 atoms): from 8 s (3×3×3 k-mesh) to 11 s (5×5×5 k-mesh) on 4 vCPUs (Intel Xeon), summing to 30 s.", "Our DFT code, r²SCAN+rVV10 relaxation (9 atoms, 3×3×3 k-mesh, 6 steps): 9 s on 4 vCPUs (Intel Xeon).", "Our DFT code, r²SCAN+rVV10 single point with band energies, 2 runs (9 atoms, 75 k-points): 8 s (bands at 3 k-points) and 15 s (bands at 42 k-points) on 4 vCPUs (Intel Xeon).", "Our DFT code, r²SCAN+rVV10+SOC single point with band energies, 2 runs (9 atoms, 3×3×3 k-mesh): 6 s (bands at 8 k-points) and 13 s (with a search for the band edges over many further k-points) on 16 vCPUs (Intel Xeon).", "Together these used 10 vCPU-minutes."]}}